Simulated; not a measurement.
{"formula": "Nb2RuAu", "space_group": "P4/mmm", "property": "Mössbauer parameters", "of": {"nucleus": "197Au"}, "method": {"name": "r²SCAN", "program": "dft", "known_error": "Those of linear gold(I) were 11 to 38% too small, and those of square-planar gold(III) up to 1.9 mm/s off, most of all where the measured one is near zero."}, "notes": ["Spin–orbit coupling is left out, which can move the gradients at and beside Au. In our tests it moved some heavy elements' by next to nothing, and Bi's in Bi₂Se₃ by over half.", "The line was fitted to shifts from −1.47 to +2.45 mm/s, so one outside that range may be further off."], "values": {"sites": {"Au": {"isomer_shift_mm_per_s": null, "quadrupole_splitting_mm_per_s": -0.48, "Vzz_1e21_V_per_m2": -4.51, "asymmetry": 0, "Vzz_axis": "along c"}}}, "structure": {"cell": {"a": 4.023, "c": 4.028}, "sites": [["Nb", "2e", 0, 0.5, 0.5], ["Ru", "1a", 0, 0, 0], ["Au", "1c", 0.5, 0.5, 0]], "relaxed_in": "r²SCAN", "starting_structure": "a calculated one from the Alexandria database"}, "ground_state": {"method": "r²SCAN", "program": "dft", "energy_above_hull_meV_per_atom": 49, "magnetic_order": "none"}, "notes_on_the_results": {"notes": ["The parameters are for atoms at rest. Velocities are for the γ ray of 77.3 keV. The splitting has the sign of eQVzz, for the ground level's tabulated quadrupole moment Q of +547 mb (Stone, IAEA, INDC(NDS)-0833, 2021).", "At Au the isomer shift comes out as +4.76 mm/s.", "By Löwdin's projections in the DFT code, Au's d orbitals hold 9.42 electrons, and dxy + dx²−y² − (dxz + dyz)/2 − dz² is +0.01, with z along the axis of Vzz. These counts move charge from anions to cations, so they compare only between sites with like neighbours, and to about 0.03 electron. A positive imbalance makes Vzz more positive, but uneven p orbitals, which aren't counted, often outweigh it.", "The isomer shift is against a source in Pt, from the density at the nucleus by a straight line that is fitted to the measured shifts of 12 sites. It misses those by nearly a fifth of their range, so the shift isn't given as a value."]}, "run_times": {"this_property": ["r²SCAN single point with electric field gradients (4 atoms, 14,896 k-points): 2.2 min on 4 vCPUs (Intel Xeon).", "r²SCAN single point with electric field gradients on a coarser k-mesh as a check (4 atoms, 5,600 k-points): 53 s on 4 vCPUs (Intel Xeon).", "r²SCAN single point (4 atoms, 3,168 k-points): 17 s on 4 vCPUs (AMD EPYC).", "Together these used 13 vCPU-minutes."]}}